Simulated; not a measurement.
{"formula": "SrPd4As3", "space_group": "P4/mmm", "property": "Bader charges", "method": {"name": "r²SCAN, with Bader's analysis of the density", "program": "our DFT code", "known_error": "In our tests on over 100 crystals, our DFT code's and VASP's mean charges of an element differed by 0.01 e in the median, and by about 0.3 e at most, in perchlorates, where our DFT code's match a calculation with all the electrons."}, "notes": ["Sites are numbered by element in the order of the structure's list, and are given only where an element's atoms differ by 0.05 e or more.", "A Bader charge is not an oxidation state: in a salt it's usually smaller, and in an alloy it also counts how the atoms share the space.", "Our own script averages the atoms' charges, and gives any maximum of the density on a bond between two like atoms of a non-metal or metalloid to those atoms.", "Electrons between the atoms, as in an electride, count as an atom's unless the density has a maximum there."], "values": {"mean_charges_e": {"Sr": 1.42, "Pd": -0.18, "As": -0.24}, "charges_of_unlike_sites_e": {"As1": 0.05, "As2": -0.38}, "mean_basin_volumes_Å3": {"Sr": 17.8, "Pd": 18.6, "As": 19.2}}, "structure": {"cell": {"a": 4.314, "c": 8.043}, "sites": [["Sr", "1a", 0, 0, 0], ["Pd", "4i", 0, 0.5, 0.3235], ["As", "1b", 0, 0, 0.5], ["As", "2h", 0.5, 0.5, 0.1584]], "relaxed_in": "r²SCAN", "starting_structure": "a calculated one from the Alexandria database"}, "ground_state": {"method": "r²SCAN", "program": "our DFT code", "energy_above_hull_meV_per_atom": 43, "magnetic_order": "none"}, "run_times": {"this_property": ["Our DFT code, r²SCAN single point with Bader charges (8 atoms, 576 k-points): 22 s on 4 vCPUs (AMD EPYC)."]}}